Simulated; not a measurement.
{"material": "amorphous Al₁O₀.₃₃N₀.₇₈ on monolayer WSe₂", "family": "amorphous insulators on monolayer channels", "design": {"channel": "WSe2", "host": "Al", "guest": "Al", "share": 0.3, "nitrogen": 0.7}, "what": "band alignment of amorphous Al₁O₀.₃₃N₀.₇₈ and monolayer WSe₂, as the mean of 13 stacks", "method": "A stack is periodic, with one perfect trigonal prismatic sheet of 12 formula units between the two faces of a film of the insulator. The film was melted and quenched alone by the learned potential PET-MAD, with every mass set to 25 u, and four hydrogens on each face, which extra anions balance (two H₂O in an oxide). Restraints kept it within 21 Å, the anions apart, and each hydrogen on an anion near its face. That potential, with D3's dispersion, laid the sheet on the film and set the stack's height. Then r²SCAN+rVV10 relaxed its atoms for up to about eight steps at Γ, and r²SCAN at one other k-point lined up the sheet and the film's middle by the potentials at their atoms. The insulator's edges are medians over 6 cells of the glass alone, which PET-MAD quenched and r²SCAN relaxed. They are from PBE0 with 1/ε∞ of exact exchange, in one snapshot of PET-MAD's zero-point and 300 K vibrations. The sheet is cut from the 2H crystal, as r²SCAN+rVV10 relaxes that. Its edges are the free sheet's in HSE06, each moved as spin–orbit coupling moves r²SCAN's. The code is our DFT code, but for the crystal, the spin–orbit shifts and the glass's ε∞, which are VASP's. VASP is version 6.6.1, in our patched build r9 for the channel, and our patched build r10 for the permittivity. Stacks and cells of the glass are tested by their structures, with limits of our own, and those that fail are left out of the means. A stack fails if its film flew apart in the melt, if its film is polarised, if it holds a molecule of N₂, or if it partly crystallised. A cell of the glass fails for either of the last two reasons, and also counts as partly crystallised if neighbouring cations' bond-order vectors q₆ overlap by over 0.5 on average. One with a bond between two anions is also run in r²SCAN on 2×2×2 k-points, and fails unless it has a gap of at least 0.5 eV there. Any that fail several tests are counted under only one. The method's own check against measurements was made without these tests. A film counts as polarised if its ions' formal charges, such as −2 for O, add up to a dipole of over 15 e Å, or if its potential varies by over 1 eV with depth. That potential is r²SCAN's at the atoms, less the bulk glass's, averaged over each of six layers 3 Å deep, and without the part that the two surfaces share in the median of this design's films. PET-MAD gives forces in two ways, as the gradient of its energy and by a quicker direct prediction, which needn't agree with it. The glass alone was quenched with the gradient. The stacks, and the glasses in the method's own check against measurements, were quenched with the direct forces. The optical permittivity is from r²SCAN in VASP.", "check_against_measurements": {"summary": "This method failed its check, against 20 barriers for holes by photoemission on MoS₂ and WS₂ of one or more layers. A change of insulator was 1.31 eV off (root mean square), where 0.5 was allowed and predicting no change gives 1.28. The values were 1.0 eV off, and the worst, one each of TiO₂ and ZnO, 2.5 eV. Three changes of channel on silica were 0.95 eV off, against 0.57. Six conduction edges by internal photoemission were from 0.4 eV too low to 1.4 eV too high. These figures are from before hydrogen was tethered to the anions in the melt. The channel's gap, which the barrier for electrons subtracts, is unchecked, as are the density, the permittivity and the bonds.", "properties": {}}, "caveats": ["A stack has a gap if r²SCAN gives it over 0.3 eV at its one k-point. The others are averaged in, and the mean is unsound if they are the majority.", "By our own rule, a cell is partly crystallised if its cations' strongest Bragg peak is over half a perfect crystal's. Glassy ones have 0.15 to 0.4 of it, and some lie between.", "The hybrid's gaps of these glasses can miss those of real films by about 2 eV either way. Silica's is 9.9 eV against a measured 8.9 (Afanas'ev and Stesmans, 2000).", "The quick quench leaves defects in some films, such as molecules of water, or silicon with under four anions."], "caution": "Some of these results are doubtful; see the notes after them.", "percent_of_stacks_with_a_gap": 100.0, "channel_gap_ev": 1.763, "values": {"electron_barrier_ev": 0.953, "hole_barrier_ev": 1.531, "insulator_gap_ev": 4.246, "density_g_cm3": 3.034, "optical_permittivity": 3.93}, "standard_errors_of_sampling": {"electron_barrier_ev": 0.142, "hole_barrier_ev": 0.13, "insulator_gap_ev": 0.084, "density_g_cm3": 0.021, "optical_permittivity": 0.024}, "standard_deviation_between_stacks_ev": 0.46, "with_the_glass_edges_from": {"r2scan": {"electron_barrier_ev": 0.637, "hole_barrier_ev": 0.411}, "hse06": {"electron_barrier_ev": 0.734, "hole_barrier_ev": 1.088}, "dielectric_dependent_pbe0_at_rest": {"electron_barrier_ev": 1.085, "hole_barrier_ev": 1.503}}, "tests_of_the_structures": {"stacks": {"calculated": 16, "passed": 13, "polarised": 3}, "cells_of_the_glass": {"calculated": 6, "passed": 6}}, "estimate_for_four_sheets": {"how": "No such stack was calculated. Four free sheets' edges are placed by the potentials at their outermost sheet's atoms, in the monolayer's line-up. They are from a 6×6 k-mesh, which can widen the gap by about 0.1 eV.", "electron_barrier_ev": 1.069, "hole_barrier_ev": 1.588, "channel_gap_ev": 1.59}, "definitions": "The barrier for holes is the channel's valence edge less the insulator's, and that for electrons is the insulator's conduction edge less the channel's. By our own rule, the glass's valence edge passes over one filled level for every 20 anions, which in oxides usually puts it 0.2 to 0.7 eV under the highest, and with nitrogen can put it further. Its conduction edge passes over up to as many empty levels that are spread over fewer than ten atoms.", "notes_on_the_results": {"caveats": ["The barriers rest on the dipoles of the film's faces, which the potential and the assumed amount of hydrogen set, and the standard errors leave that out. The potential feels no long-range field, and nothing keeps a film unpolarised. So a stack's barriers are for the film's middle, between faces whose own can differ by up to 1 eV in the stacks that count. An insulator that is grown on a sheet may meet it quite differently, and its screening of the sheet's gap isn't included."]}, "run_times": ["r²SCAN and HSE06 on the channel in our DFT code, 2 runs (3 to 12 atoms): 24 to 45 s each on 16 vCPUs (AMD EPYC, Intel Xeon).", "melt and quench of the film with PET-MAD, 16 runs (176 atoms): 951 to 3,625 s each on 4 vCPUs (AMD EPYC, Intel Xeon).", "relaxation of the sheet on the film with PET-MAD and D3, 16 runs (212 atoms): 195 to 1,194 s each on 4 vCPUs (AMD EPYC, Intel Xeon).", "r²SCAN+rVV10 relaxation of the stack in our DFT code, 16 runs (212 atoms): 58 to 149 s each on 16 vCPUs (AMD EPYC, Intel Xeon).", "melt, quench and vibrations of the glass with PET-MAD, on its energy's gradient, 6 runs (135 atoms): 4,483 to 4,625 s each on 4 vCPUs (AMD EPYC).", "r²SCAN relaxation of the glass in our DFT code, 6 runs (135 atoms): 66 to 176 s each on 16 vCPUs (AMD EPYC).", "levels of the glass in our DFT code, once with HSE06 and twice with dielectric-dependent PBE0, 6 runs (135 atoms): 134 to 224 s each on 16 vCPUs (AMD EPYC, Intel Xeon)."]}